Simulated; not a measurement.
{"formula": "Ni4CuAl3", "space_group": "P4/mmm", "property": "orbital make-up of the electronic states", "method": {"name": "r²SCAN, with Löwdin's projections of the states", "program": "our DFT code", "known_error": "In our tests on 61 crystals, our DFT code and VASP agreed within 0.05 eV on a centre and 1 point on a share nine times in ten, but another choice of orbitals often changes a share by 10 to 60% of itself, and typically moves a centre by 0.1 eV, or by 0.3 for an early metal's d and 0.7 for a metal's p."}, "notes": ["Our DFT code projects the states on free atoms' orbitals, made orthogonal by Löwdin's method, and our own script averages over energy, so counts and shares are approximate.", "A shell's centre is the mean energy of the middle 80% of its filled states, over all its element's atoms, and its marks are the means around their 10% and 90% points. Its count includes its share of the bonds, so a formally empty shell has one too.", "Energies are from the Fermi level, and states are counted down to −12 eV, or −17 for Al 3p. A shell may have gaps between its marks, so its centre is a mean and needn't be a level. Weight in a distant band can pull a mark far out, and the centre too.", "Densities of states are of both spins, and are converged to about 5%, except beside narrow peaks and in dips. Those at the Fermi level are averaged over about 0.1 eV, so beside a steep edge they take in its tail.", "The rest of the states lies in shells that aren't named, such as most elements' outer s, or in no orbital, as between the atoms. Most metals' empty p shells aren't projected on, so their neighbours' counts and shares take in part of that weight."], "values": {"filled_shells": {"Ni 3d": {"electrons_per_atom": 9.0, "centre_eV": -2.2, "lower_mark_eV": -4.0, "upper_mark_eV": -0.9}, "Cu 3d": {"electrons_per_atom": 9.7, "centre_eV": -2.94, "lower_mark_eV": -4.3, "upper_mark_eV": -1.2}, "Al 3p": {"electrons_per_atom": 2.4, "centre_eV": -4.53, "lower_mark_eV": -8.3, "upper_mark_eV": -1.3}}, "states_at_the_fermi_level_per_eV_per_atom": 0.46, "mean_states_per_eV_per_atom_in_ranges_from_the_fermi_level": {"−1.5 to 0 eV": 0.94, "−0.3 to 0 eV": 0.54, "0 to 0.3 eV": 0.38, "0 to 1.5 eV": 0.3}, "shares_at_the_fermi_level_percent": {"Ni 3d": 61, "Al 3p": 21, "Cu 3d": 3, "the rest": 15}, "states_at_the_fermi_level_per_eV_per_atom_of_its_element": {"Ni 3d": 0.56, "Cu 3d": 0.11, "Al 3p": 0.25}}, "structure": {"cell": {"a": 2.858, "c": 11.262}, "sites": [["Ni", "2g", 0, 0, 0.1234], ["Ni", "2g", 0, 0, 0.3727], ["Cu", "1c", 0.5, 0.5, 0], ["Al", "1d", 0.5, 0.5, 0.5], ["Al", "2h", 0.5, 0.5, 0.2438]], "relaxed_in": "r²SCAN", "starting_structure": "a calculated one from the Alexandria database"}, "ground_state": {"method": "r²SCAN", "program": "our DFT code", "energy_above_hull_meV_per_atom": 25, "magnetic_order": "none"}, "notes_on_the_results": {"notes": ["Within 1.5 eV of the Fermi level the density of states, per eV and atom and averaged over about 0.1 eV, is highest (1.70) at −1.40 eV. It stays above half of that from −2.63 to −0.83 eV, which reaches beyond those 1.5 eV. Within 1.5 eV of the Fermi level it is lowest (0.23) at +1.35 eV."]}, "run_times": {"this_property": ["Our DFT code, r²SCAN single point with density of states (8 atoms, 576 k-points, 3,174-point k-mesh for the density of states): 16 s on 16 vCPUs (AMD EPYC)."]}}